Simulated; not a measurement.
{"material": "LaScO₃/BiLuO₃ on BiLuO₃(001)", "family": "junctions of perovskite oxides", "design": {"substrate": "BiLuO3", "face": "001", "first": "LaScO3", "second": "BiLuO3"}, "junction": "LaScO₃/BiLuO₃ on BiLuO₃(001)", "structure": "perovskite", "substrate": "BiLuO₃", "face": "(001)", "method": {"program": "dft", "version": "0.2.0 for most permittivities and relaxations of superlattices", "settings": "PAW at 520 eV. Each layer is relaxed in r²SCAN as a strained bulk crystal. Its band edges are those of a dielectric-dependent hybrid, which is PBE0 with its share of exact exchange set once to the inverse of the layer's electronic permittivity in r²SCAN. r²SCAN adds the shifts from a finer k-mesh and from spin–orbit coupling. The potentials at the atoms of an r²SCAN superlattice line up the two layers, whose middles are held while the interfaces relax, and the barriers are the mean of its two interfaces'."}, "check_against_measurements": {"summary": "The barrier for holes was compared with five measured junctions (Schafranek et al., 2011; Treske et al., 2015; Baniecki et al., 2017; Kim et al., 2019; Hoffmann et al., 2026), which are too few for a verdict. Two of the five are photoemission values that their authors think 0.3 and 0.4 eV too small, and two more junctions were left out since laboratories disagree. Its mean error was 0.58 eV in a value, more than the measured values' mean size of 0.34 eV, and 0.43 eV in a change between two junctions, which beats predicting no change (0.73 eV) only through one of the five. Two barriers calculated as 1.1 eV were measured as 0.16 and 0.30 eV, and one calculated as −0.54 eV as 0.15 eV. HSE06, which hadn't been chosen beforehand, did better on the same five, with 0.37 eV in a value and 0.16 eV in a change. The barrier for electrons did worse than predicting no change, with a mean error of 1.2 eV on six junctions, whose values were derived from valence offsets and gaps, or from tunnelling fits that their authors call underestimates (Kim et al., 2017 and 2019; Cho et al., 2021). Alloys and the gaps are unchecked.", "properties": {"barrier for holes": {"bar": "missed, with too few cases, an error in a change of 0.43 eV, against a bar of 0.35 and 0.73 for predicting no change, and an error in a value of 0.58 eV, against a bar of 0.17", "least_change_taken_as_resolved": "0.75 eV"}}, "failed": {"barrier for electrons": "an error in a change of 0.83 eV, against a bar of 0.13 and 0.27 for predicting no change"}}, "warnings": "An alloy is one small ordered cell, the interfaces are undoped, and the atoms don't vibrate. Whether a layer could be grown, or would relax its strain, separate or take another structure, is untested. Each bulk layer keeps a centre of inversion, so a ferroelectric is calculated unpolarised. The superlattice's free planes can polarise. In five junctions with a titanate, barring their moves in the plane changed the r²SCAN line-up by up to 0.05 eV. Relaxed in the DFT code's r²SCAN, eleven alloys' lattice constants lay from 0.1% below to 0.8% above the interpolated ones, so an alloy's strains can be out by that much. Two B cations in equal amounts are in rock-salt order, whose gap may be far from a random alloy's. The layers share an AO plane at one interface and a BO₂ plane at the other, and the barriers are the mean of the two. Those planes leave no charge even where the cations' valences differ, so any electron gas is left out.", "definitions": "The barrier for electrons is the second layer's conduction edge less the first's, and that for holes is the first's valence edge less the second's. Of the four methods, the last is the result, and the only one that the check against measurements speaks of. The substrate only sets the lattice in the plane. Strain is positive under tension, against a lattice that in an alloy is interpolated linearly between calculated ones.", "barriers_from_the_first_layer_into_the_second_eV": {"r²SCAN": {"electrons": -0.496, "holes": -0.549}, "HSE06": {"electrons": -0.978, "holes": -0.772}, "dielectric-dependent hybrid": {"electrons": -1.014, "holes": -0.883}, "that hybrid with spin–orbit coupling": {"electrons": -1.551, "holes": -0.865}}, "calculated_alignment": "straddling (type I)", "layers": [{"material": "LaScO₃", "is_an_ordered_model_of_an_alloy": false, "strains_along_the_cell_vectors_in_the_plane_percent": [2.63, 2.63], "principal_strains_in_the_plane_percent": [2.63, 2.63], "strain_along_the_growth_percent": -2.06, "mean_bonds_A": {"Sc–O": 2.131}, "mean_B_O_B_angles_degrees": {"in the plane": 149.8, "across the plane": 144.5}, "electronic_permittivity_r2scan": 4.63, "share_of_exact_exchange": 0.216, "orbitals_of_the_edges_r2scan": {"valence": {"O 2p": 0.976, "La 5p": 0.006, "La 5d": 0.008}, "conduction": {"O 2p": 0.02, "Sc 3d": 0.63, "La 5d": 0.094, "La 4f": 0.256}}, "gap_eV": {"r²SCAN": 4.249, "HSE06": 5.578, "dielectric-dependent hybrid": 5.976, "that hybrid with spin–orbit coupling": 5.973}, "structure_before_relaxing_A": {"symbols": ["O", "O", "O", "O", "O", "O", "O", "O", "O", "O", "O", "O", "Sc", "Sc", "Sc", "Sc", "La", "La", "La", "La"], "cell": [[5.884, 0.0, 0.0], [0.0, 5.884, 0.0], [0.0, 0.0, 7.981522]], "positions": [[1.3239, 1.6181, -0.199555], [4.2659, 1.3239, 0.199555], [1.6181, 4.5601, -0.199555], [4.5601, 4.2659, 0.199555], [0.294175, 0.0, 1.995381], [2.647825, 2.942, 1.995381], [1.3239, 1.6181, 4.190316], [4.2659, 1.3239, 3.791206], [1.6181, 4.5601, 4.190316], [4.5601, 4.2659, 3.791206], [-0.294175, 0.0, 5.986142], [3.236175, 2.942, 5.986142], [0.0, 0.0, 0.0], [2.942, 2.942, 0.0], [0.0, 0.0, 3.990761], [2.942, 2.942, 3.990761], [2.942, 0.0, 1.995381], [0.0, 2.942, 1.995381], [2.942, 0.0, 5.986142], [0.0, 2.942, 5.986142]]}, "structure_after_relaxing_A": {"symbols": ["O", "O", "O", "O", "O", "O", "O", "O", "O", "O", "O", "O", "Sc", "Sc", "Sc", "Sc", "La", "La", "La", "La"], "cell": [[5.884, 0.0, 0.0], [0.0, 5.884, 0.0], [0.0, 0.0, 7.940354]], "positions": [[1.206795, 1.749108, 7.529471], [4.148795, 1.192892, 0.410882], [1.735205, 4.691108, 7.529471], [4.677205, 4.134892, 0.410882], [0.598884, 0.21319, 1.985088], [2.343116, 3.15519, 1.985088], [1.206795, 1.749108, 4.381059], [4.148795, 1.192892, 3.559295], [1.735205, 4.691108, 4.381059], [4.677205, 4.134892, 3.559295], [5.285116, -0.21319, 5.955265], [3.540884, 2.72881, 5.955265], [-0.0, -0.0, -0.0], [2.942, 2.942, -0.0], [0.0, -0.0, 3.970177], [2.942, 2.942, 3.970177], [2.983508, -0.254975, 1.985088], [-0.041508, 2.687025, 1.985088], [2.900492, 0.254975, 5.955265], [0.041508, 3.196975, 5.955265]]}}, {"material": "BiLuO₃", "is_an_ordered_model_of_an_alloy": false, "strains_along_the_cell_vectors_in_the_plane_percent": [0.0, 0.0], "principal_strains_in_the_plane_percent": [0.0, 0.0], "strain_along_the_growth_percent": -0.39, "mean_bonds_A": {"Lu–O": 2.231}, "mean_B_O_B_angles_degrees": {"in the plane": 138.1, "across the plane": 135.5}, "electronic_permittivity_r2scan": 5.44, "share_of_exact_exchange": 0.184, "orbitals_of_the_edges_r2scan": {"valence": {"O 2p": 0.77, "Lu 4f": 0.031, "Bi 6s": 0.181, "Bi 6p": 0.014}, "conduction": {"O 2s": 0.154, "O 2p": 0.152, "Lu 5s": 0.006, "Lu 6s": 0.025, "Lu 5d": 0.136, "Bi 6p": 0.526}}, "gap_eV": {"r²SCAN": 3.204, "HSE06": 3.828, "dielectric-dependent hybrid": 4.078, "that hybrid with spin–orbit coupling": 3.557}, "structure_before_relaxing_A": {"symbols": ["O", "O", "O", "O", "O", "O", "O", "O", "O", "O", "O", "O", "Lu", "Lu", "Lu", "Lu", "Bi", "Bi", "Bi", "Bi"], "cell": [[5.884, 0.0, 0.0], [0.0, 5.884, 0.0], [0.0, 0.0, 8.321]], "positions": [[1.3239, 1.6181, -0.208031], [4.2659, 1.3239, 0.208031], [1.6181, 4.5601, -0.208031], [4.5601, 4.2659, 0.208031], [0.294192, 0.0, 2.08025], [2.647808, 2.942, 2.08025], [1.3239, 1.6181, 4.368531], [4.2659, 1.3239, 3.952469], [1.6181, 4.5601, 4.368531], [4.5601, 4.2659, 3.952469], [-0.294192, 0.0, 6.24075], [3.236192, 2.942, 6.24075], [0.0, 0.0, 0.0], [2.942, 2.942, 0.0], [0.0, 0.0, 4.1605], [2.942, 2.942, 4.1605], [2.942, 0.0, 2.08025], [0.0, 2.942, 2.08025], [2.942, 0.0, 6.24075], [0.0, 2.942, 6.24075]]}, "structure_after_relaxing_A": {"symbols": ["O", "O", "O", "O", "O", "O", "O", "O", "O", "O", "O", "O", "Lu", "Lu", "Lu", "Lu", "Bi", "Bi", "Bi", "Bi"], "cell": [[5.884, 0.0, 0.0], [0.0, 5.884, 0.0], [0.0, 0.0, 8.288197]], "positions": [[1.035536, 1.873154, 7.754596], [3.977536, 1.068846, 0.533601], [1.906464, 4.815154, 7.754596], [4.848464, 4.010846, 0.533601], [0.813407, 0.237517, 2.072049], [2.128593, 3.179517, 2.072049], [1.035536, 1.873154, 4.6777], [3.977536, 1.068846, 3.610497], [1.906464, 4.815154, 4.6777], [4.848464, 4.010846, 3.610497], [5.070593, -0.237517, 6.216148], [3.755407, 2.704483, 6.216148], [0.0, 0.0, -0.0], [2.942, 2.942, -0.0], [-0.0, 0.0, 4.144099], [2.942, 2.942, 4.144099], [2.991926, -0.191477, 2.072049], [-0.049926, 2.750523, 2.072049], [2.892074, 0.191477, 6.216148], [0.049926, 3.133477, 6.216148]]}}], "superlattice": {"thicknesses_A": {"BiLuO₃": 22.8, "LaScO₃": 25.8}, "atoms_held": [1, 3, 6, 8, 11, 14, 17, 20, 23, 26, 29, 31, 34, 36, 39, 42, 45, 48, 51, 53, 56, 59, 63, 66, 70, 73, 76, 79, 82, 85, 89, 92, 95, 98, 102, 105, 108, 111, 115, 118], "structure_before_relaxing_A": {"symbols": ["O", "O", "O", "O", "O", "O", "O", "O", "O", "O", "O", "O", "O", "O", "O", "O", "O", "O", "O", "O", "O", "O", "O", "O", "O", "O", "O", "O", "O", "O", "O", "O", "O", "Lu", "Lu", "Lu", "Lu", "Lu", "Lu", "Lu", "Lu", "Lu", "Lu", "Lu", "Bi", "Bi", "Bi", "Bi", "Bi", "Bi", "Bi", "Bi", "Bi", "Bi", "Bi", "O", "O", "O", "O", "O", "O", "O", "O", "O", "O", "O", "O", "O", "O", "O", "O", "O", "O", "O", "O", "O", "O", "O", "O", "O", "O", "O", "O", "O", "O", "O", "O", "O", "O", "O", "O", "O", "O", "O", "Sc", "Sc", "Sc", "Sc", "Sc", "Sc", "Sc", "Sc", "Sc", "Sc", "Sc", "Sc", "Sc", "La", "La", "La", "La", "La", "La", "La", "La", "La", "La", "La", "La", "La"], "cell": [[5.884, 0.0, 0.0], [0.0, 5.884, 0.0], [0.0, 0.0, 48.598692]], "positions": [[1.035536, 1.873154, 48.065091], [1.035536, 1.873154, 7.754596], [1.035536, 1.873154, 16.042793], [3.977536, 1.068846, 8.821798], [3.977536, 1.068846, 17.109995], [1.906464, 4.815154, 48.065091], [1.906464, 4.815154, 7.754596], [1.906464, 4.815154, 16.042793], [4.848464, 4.010846, 8.821798], [4.848464, 4.010846, 17.109995], [0.813407, 0.237517, 2.072049], [0.813407, 0.237517, 10.360246], [0.813407, 0.237517, 18.648443], [2.128593, 3.179517, 2.072049], [2.128593, 3.179517, 10.360246], [2.128593, 3.179517, 18.648443], [1.035536, 1.873154, 4.6777], [1.035536, 1.873154, 12.965897], [1.035536, 1.873154, 21.254094], [3.977536, 1.068846, 3.610497], [3.977536, 1.068846, 11.898694], [3.977536, 1.068846, 20.186891], [1.906464, 4.815154, 4.6777], [1.906464, 4.815154, 12.965897], [1.906464, 4.815154, 21.254094], [4.848464, 4.010846, 3.610497], [4.848464, 4.010846, 11.898694], [4.848464, 4.010846, 20.186891], [5.070593, 5.646483, 6.216148], [5.070593, 5.646483, 14.504345], [3.755407, 2.704483, 6.216148], [3.755407, 2.704483, 14.504345], [3.755407, 2.704483, 22.792542], [0.0, 0.0, -0.0], [0.0, 0.0, 8.288197], [0.0, 0.0, 16.576394], [2.942, 2.942, 8.288197], [2.942, 2.942, 16.576394], [0.0, 0.0, 4.144099], [0.0, 0.0, 12.432296], [0.0, 0.0, 20.720493], [2.942, 2.942, 4.144099], [2.942, 2.942, 12.432296], [2.942, 2.942, 20.720493], [2.991926, 5.692523, 2.072049], [2.991926, 5.692523, 10.360246], [2.991926, 5.692523, 18.648443], [5.834074, 2.750523, 2.072049], [5.834074, 2.750523, 10.360246], [5.834074, 2.750523, 18.648443], [2.892074, 0.191477, 6.216148], [2.892074, 0.191477, 14.504345], [0.049926, 3.133477, 6.216148], [0.049926, 3.133477, 14.504345], [0.049926, 3.133477, 22.792542], [1.206795, 1.749108, 24.366748], [1.206795, 1.749108, 32.307102], [1.206795, 1.749108, 40.247456], [4.148795, 1.192892, 25.188513], [4.148795, 1.192892, 33.128867], [4.148795, 1.192892, 41.069221], [4.148795, 1.192892, 0.410882], [1.735205, 4.691108, 24.366748], [1.735205, 4.691108, 32.307102], [1.735205, 4.691108, 40.247456], [4.677205, 4.134892, 25.188513], [4.677205, 4.134892, 33.128867], [4.677205, 4.134892, 41.069221], [4.677205, 4.134892, 0.410882], [0.598884, 0.21319, 26.762719], [0.598884, 0.21319, 34.703073], [0.598884, 0.21319, 42.643427], [2.343116, 3.15519, 26.762719], [2.343116, 3.15519, 34.703073], [2.343116, 3.15519, 42.643427], [1.206795, 1.749108, 29.15869], [1.206795, 1.749108, 37.099044], [1.206795, 1.749108, 45.039398], [4.148795, 1.192892, 28.336926], [4.148795, 1.192892, 36.27728], [4.148795, 1.192892, 44.217634], [1.735205, 4.691108, 29.15869], [1.735205, 4.691108, 37.099044], [1.735205, 4.691108, 45.039398], [4.677205, 4.134892, 28.336926], [4.677205, 4.134892, 36.27728], [4.677205, 4.134892, 44.217634], [5.285116, 5.67081, 22.792542], [5.285116, 5.67081, 30.732896], [5.285116, 5.67081, 38.67325], [5.285116, 5.67081, 46.613604], [3.540884, 2.72881, 30.732896], [3.540884, 2.72881, 38.67325], [3.540884, 2.72881, 46.613604], [0.0, 0.0, 24.777631], [0.0, 0.0, 32.717985], [0.0, 0.0, 40.658339], [2.942, 2.942, 24.777631], [2.942, 2.942, 32.717985], [2.942, 2.942, 40.658339], [2.942, 2.942, 0.0], [0.0, 0.0, 28.747808], [0.0, 0.0, 36.688162], [0.0, 0.0, 44.628516], [2.942, 2.942, 28.747808], [2.942, 2.942, 36.688162], [2.942, 2.942, 44.628516], [2.983508, 5.629025, 26.762719], [2.983508, 5.629025, 34.703073], [2.983508, 5.629025, 42.643427], [5.842492, 2.687025, 26.762719], [5.842492, 2.687025, 34.703073], [5.842492, 2.687025, 42.643427], [2.900492, 0.254975, 22.792542], [2.900492, 0.254975, 30.732896], [2.900492, 0.254975, 38.67325], [2.900492, 0.254975, 46.613604], [0.041508, 3.196975, 30.732896], [0.041508, 3.196975, 38.67325], [0.041508, 3.196975, 46.613604]]}, "structure_after_relaxing_A": {"symbols": ["O", "O", "O", "O", "O", "O", "O", "O", "O", "O", "O", "O", "O", "O", "O", "O", "O", "O", "O", "O", "O", "O", "O", "O", "O", "O", "O", "O", "O", "O", "O", "O", "O", "Lu", "Lu", "Lu", "Lu", "Lu", "Lu", "Lu", "Lu", "Lu", "Lu", "Lu", "Bi", "Bi", "Bi", "Bi", "Bi", "Bi", "Bi", "Bi", "Bi", "Bi", "Bi", "O", "O", "O", "O", "O", "O", "O", "O", "O", "O", "O", "O", "O", "O", "O", "O", "O", "O", "O", "O", "O", "O", "O", "O", "O", "O", "O", "O", "O", "O", "O", "O", "O", "O", "O", "O", "O", "O", "O", "Sc", "Sc", "Sc", "Sc", "Sc", "Sc", "Sc", "Sc", "Sc", "Sc", "Sc", "Sc", "Sc", "La", "La", "La", "La", "La", "La", "La", "La", "La", "La", "La", "La", "La"], "cell": [[5.884, 0.0, 0.0], [0.0, 5.884, 0.0], [0.0, 0.0, 48.598692]], "positions": [[1.229816, 1.763616, 48.105007], [1.035536, 1.873154, 7.754596], [1.040722, 1.871445, 16.038086], [3.977536, 1.068846, 8.821798], [3.99291, 1.082175, 17.141636], [1.766033, 4.648187, 48.119033], [1.906464, 4.815154, 7.754596], [1.906068, 4.812982, 16.034194], [4.848464, 4.010846, 8.821798], [4.864994, 4.004543, 17.100289], [0.823036, 0.235258, 2.122062], [0.813407, 0.237517, 10.360246], [0.826382, 0.264305, 18.64034], [2.149379, 3.174364, 2.054382], [2.128593, 3.179517, 10.360246], [2.117984, 3.167204, 18.631184], [1.043162, 1.873788, 4.684104], [1.035536, 1.873154, 12.965897], [1.139413, 1.803801, 21.348663], [3.985077, 1.072101, 3.585643], [3.977536, 1.068846, 11.898694], [3.934758, 1.030721, 20.268907], [1.905686, 4.807416, 4.687366], [1.906464, 4.815154, 12.965897], [1.850854, 4.771162, 21.234983], [4.857494, 4.0138, 3.582728], [4.848464, 4.010846, 11.898694], [4.860351, 3.991625, 20.19619], [5.064127, 5.644643, 6.222263], [5.070593, 5.646483, 14.504345], [3.759542, 2.704348, 6.21038], [3.755407, 2.704483, 14.504345], [3.677232, 2.688604, 22.788703], [0.023629, 0.017881, 0.070255], [0.0, 0.0, 8.288197], [0.006525, 0.001486, 16.576643], [2.942, 2.942, 8.288197], [2.943563, 2.94554, 16.574248], [-0.002339, 0.005077, 4.159081], [0.0, 0.0, 12.432296], [0.023559, -0.023183, 20.733656], [2.944757, 2.941498, 4.130289], [2.942, 2.942, 12.432296], [2.935502, 2.982876, 20.702854], [2.990429, 5.702938, 2.043464], [2.991926, 5.692523, 10.360246], [2.989834, 5.711713, 18.679584], [5.835158, 2.774676, 2.043888], [5.834074, 2.750523, 10.360246], [5.83107, 2.747226, 18.631753], [2.886378, 0.190976, 6.216599], [2.892074, 0.191477, 14.504345], [0.055232, 3.133162, 6.216931], [0.049926, 3.133477, 14.504345], [0.084385, 3.070275, 22.82891], [1.14968, 1.803924, 24.342945], [1.206795, 1.749108, 32.307102], [1.203931, 1.753206, 40.25055], [4.126975, 1.203882, 25.217993], [4.148795, 1.192892, 33.128867], [4.143597, 1.190141, 41.064788], [3.931899, 1.076826, 0.456039], [1.792566, 4.749258, 24.452128], [1.735205, 4.691108, 32.307102], [1.7373, 4.694608, 40.251656], [4.642721, 4.169114, 25.257846], [4.677205, 4.134892, 33.128867], [4.680694, 4.132558, 41.064041], [4.804691, 3.966833, 0.464612], [0.583821, 0.233443, 26.755863], [0.598884, 0.21319, 34.703073], [0.591357, 0.215346, 42.639302], [2.34596, 3.118899, 26.762576], [2.343116, 3.15519, 34.703073], [2.349189, 3.156986, 42.644697], [1.206825, 1.746154, 29.160557], [1.206795, 1.749108, 37.099044], [1.214098, 1.746051, 45.020845], [4.150679, 1.190393, 28.358546], [4.148795, 1.192892, 36.27728], [4.148865, 1.204574, 44.217436], [1.73944, 4.693652, 29.144924], [1.735205, 4.691108, 37.099044], [1.719354, 4.687307, 45.019766], [4.684623, 4.123774, 28.357548], [4.677205, 4.134892, 36.27728], [4.669983, 4.140337, 44.210951], [5.232581, 5.743605, 22.797518], [5.287135, 5.66941, 30.735811], [5.285116, 5.67081, 38.67325], [5.250414, 5.668428, 46.605178], [3.537819, 2.727439, 30.736971], [3.540884, 2.72881, 38.67325], [3.554025, 2.733704, 46.64809], [-0.038508, -0.043219, 24.770098], [0.0, 0.0, 32.717985], [-0.003948, 0.001222, 40.656536], [2.9788, 2.980677, 24.796211], [2.942, 2.942, 32.717985], [2.944754, 2.942937, 40.658403], [2.883475, 2.95055, 0.032032], [-0.005385, -0.004921, 28.750187], [0.0, 0.0, 36.688162], [-0.010223, 0.004784, 44.621833], [2.94377, 2.939608, 28.75199], [2.942, 2.942, 36.688162], [2.947743, 2.950303, 44.633562], [2.962065, 5.637527, 26.782252], [2.983508, 5.629025, 34.703073], [2.974068, 5.632988, 42.641123], [5.841167, 2.670653, 26.776454], [5.842492, 2.687025, 34.703073], [5.849793, 2.691917, 42.639561], [2.906524, 0.273209, 22.837845], [2.900882, 0.255592, 30.735135], [2.900492, 0.254975, 38.67325], [2.884134, 0.275083, 46.593567], [0.036302, 3.193555, 30.732897], [0.041508, 3.196975, 38.67325], [0.04857, 3.209244, 46.586411]]}}, "run_times": ["r²SCAN relaxation of a strained layer in the DFT code, 4 runs (20 atoms): 40 to 57 s each on 16 vCPUs (AMD EPYC, Intel Xeon).", "r²SCAN bands and permittivity of a strained layer in the DFT code, 2 runs (20 atoms): 126 to 175 s each on 16 vCPUs (Intel Xeon).", "r²SCAN, HSE06, dielectric-dependent hybrid and spin–orbit levels of a strained layer in the DFT code, 2 runs (20 atoms): 152 to 341 s each on 16 vCPUs (AMD EPYC, Intel Xeon).", "r²SCAN relaxation of the superlattice (120 atoms): 642 s on 16 vCPUs (Intel Xeon)."]}